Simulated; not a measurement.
{"formula": "Sc5Ir3", "space_group": "C2/m", "property": "relaxed structure and formation energy", "method": {"name": "r²SCAN", "program": "our DFT code", "known_error": "On alloys and other crystals with few anions or none in our tests, it missed measured formation enthalpies by 0.05 eV per atom and volumes by 1.5% on average. Its competing phases and elements may have used any of our builds. Put on one zero, their energies agreed within 0.13 meV per atom in nine of ten, but about one magnetic run in fifty ended in another state."}, "notes": ["A learned potential took the relaxation's first steps, and DFT finished it. No distortion of lower symmetry was looked for, except any that an order of spins or orbitals brings, so the crystal may be unstable against one.", "The values with spin–orbit coupling rest on a further run, with no atom moved. All the others leave it out. In our tests on six compounds, our DFT code and VASP differed by 0.01 eV per atom on average in the coupling's effect on the formation energy.", "The hull is built from a list of measured and predicted phases of these elements, in the same method. Most of those were relaxed by a learned potential and then loosely by DFT, which in a few left the potential's cell as it was.", "In our tests the cohesive energies of 22 transition metals missed by 0.4 eV per atom on average, and a compound carries its elements' errors in proportion.", "The states at the Fermi level are averaged over about 0.1 eV.", "A label such as Sc1 counts that element's sites, in the structure's order.", "The formation energy is relative to hcp Sc (ferromagnetic in r²SCAN, unlike the real metal; the moments lower that metal by about 40 meV per Sc atom) and fcc Ir."], "structure": {"cell": {"a": 5.859, "b": 14.576, "c": 7.437, "beta": 103.71}, "sites": [["Sc", "4i", 0.2478, 0, 0.4914], ["Sc", "8j", 0.1592, 0.3168, 0.707], ["Sc", "8j", 0.2033, 0.1067, 0.865], ["Ir", "4g", 0, 0.2504, 0], ["Ir", "4h", 0, 0.1573, 0.5], ["Ir", "4i", 0.4256, 0, 0.1853]], "relaxed_in": "r²SCAN", "before_relaxation": {"source": "a calculated one from the Alexandria database", "space_group": "C2/m", "cell": {"a": 5.849, "b": 14.641, "c": 7.502, "beta": 104.14}, "sites": [["Sc", "4i", 0.248, 0, 0.4923], ["Sc", "8j", 0.1553, 0.3171, 0.7067], ["Sc", "8j", 0.2015, 0.1063, 0.8648], ["Ir", "4g", 0, 0.2504, 0], ["Ir", "4h", 0, 0.1574, 0.5], ["Ir", "4i", 0.421, 0, 0.1843]]}}, "values": {"formation_energy_eV_per_atom": -0.891, "energy_above_hull_meV_per_atom": 29, "cohesive_energy_eV_per_atom": 6.08, "band_gap_eV": 0.0, "states_at_fermi_level_per_eV_per_atom": 0.66, "unenhanced_sommerfeld_coefficient_mJ_per_K2_per_mol_of_atoms": 1.56, "density_g_per_cm3": 8.63, "volume_Å3_per_atom": 19.28, "magnetic_order": "none", "formation_energy_with_spin_orbit_eV_per_atom": -0.881, "band_gap_with_spin_orbit_eV": 0.0, "states_at_fermi_level_with_spin_orbit_per_eV_per_atom": 0.66, "dimensions_of_bonding": 3, "is_polar": false, "nearest_neighbours_Å": {"Sc–Ir": 2.69}, "neighbours": {"Sc1": "4 Ir (1 at 2.69 and 3 at 2.72 Å) and 10 Sc at 2.93 to 3.70 Å", "Sc2": "5 Ir at 2.74 to 2.86 Å and 9 Sc at 3.16 to 3.70 Å", "Sc3": "5 Ir at 2.72 to 2.88 Å and 9 Sc at 3.11 to 3.62 Å", "Ir1": "8 Sc at 2.72 to 2.76 Å and 2 Ir at 2.93 Å", "Ir2": "8 Sc (2 at 2.72, 2 at 2.79 and 4 at 2.82 Å)", "Ir3": "8 Sc at 2.69 to 2.88 Å and 1 Ir at 3.08 Å"}, "lowest_mixture_of_other_formulas": [{"formula": "Sc11Ir4", "space_group": "Fm-3m", "share_of_atoms": 0.536, "formation_energy_eV_per_atom": -0.746, "structure_is_from": "the Materials Project"}, {"formula": "ScIr", "space_group": "Pm-3m", "share_of_atoms": 0.464, "formation_energy_eV_per_atom": -1.122, "structure_is_from": "the Materials Project"}], "energy_above_that_mixture_meV_per_atom": 29}, "notes_on_the_results": {"notes": ["Another structure of this formula, one built by analogy with a form of Y₅Ir₃, in space group P4/ncc, lies 14 meV per atom below the crystal. That structure has a formation energy of −0.905 eV per atom and 19.3 Å³ per atom, and is listed with 32 atoms in its primitive cell. On its own mesh of k-points, that structure's gap is zero in r²SCAN.", "No lower state came from starting with parallel or opposed spins."]}, "run_times": {"relaxation_and_ground_state": ["The learned potential PET-MAD, first guess at the structure, which DFT may not use (16 atoms): 10 s on 4 vCPUs (AMD EPYC).", "Our DFT code, r²SCAN single point, 2 runs (16 atoms): 28 s (108 k-points, light settings) and 38 s (36 k-points, spin-polarised) on 4 vCPUs (Intel Xeon).", "Our DFT code, r²SCAN single point, 10 runs (16 atoms): from 12 s to 36 s (both of those: 108 k-points, spin-polarised, light settings) on 16 vCPUs (Intel Xeon), summing to 3.8 min.", "Our DFT code, r²SCAN relaxation (16 atoms, 144 k-points, 6 steps): 50 s on 16 vCPUs (Intel Xeon).", "Our DFT code, r²SCAN single point with band energies (16 atoms, 160 k-points, bands at 243 k-points): 53 s on 16 vCPUs (Intel Xeon).", "Our DFT code, r²SCAN single point with density of states (16 atoms, 60 k-points, 480-point k-mesh for the density of states): 22 s on 16 vCPUs (Intel Xeon).", "Our DFT code, r²SCAN+SOC single point with density of states (16 atoms, 60 k-points, 480-point k-mesh for the density of states): 98 s on 16 vCPUs (Intel Xeon).", "Together these used 2.1 vCPU-hours."]}}